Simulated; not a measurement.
{"formula": "PmGaTeO6", "space_group": "P-31c", "property": "band gap", "method": {"name": "HSE06, without phonons or spin–orbit coupling, but for the values that name the coupling", "program": "our DFT code", "known_error": "In our tests on crystals other than halides to which it gave 4 to 6 eV, HSE06 missed 14 measured band gaps by 0.4 eV on average, nearly always too narrow, and 28 edges of absorption by as much, either way."}, "notes": ["HSE06's band edges were sought on its k-mesh, at points where the ground state's bands lie at or near their edges, and where its own levels pointed to a narrower gap. So a place that symmetry doesn't fix is usually taken from those bands, and is only rough.", "Real 4f levels can lie within the gap, and absorb light below it.", "Coordinates of k are in the reciprocal axes of the conventional cell.", "The remaining notes are on the crystal's structure and ground state.", "Pm is calculated as trivalent, with its 4f electrons held in the core, so their moment and levels are left out. Its PAW file is pslibrary's, regenerated with an added f projector that was set by agreement with VASP.", "The ground state's values with spin–orbit coupling are our DFT code's without it, plus the changes that VASP finds in r²SCAN, since our DFT code can't add it with our PAW files that hold 4f electrons in the core."], "caution": "Some of these results are doubtful; see the notes after them.", "structure": {"cell": {"a": 5.132, "c": 10.149}, "sites": [["Pm", "2b", 0, 0, 0], ["Ga", "2c", "1/3", "2/3", 0.25], ["Te", "2d", "2/3", "1/3", 0.25], ["O", "12i", 0.0084, 0.3728, 0.6433]], "relaxed_in": "r²SCAN", "starting_structure": "a calculated one from the Alexandria database"}, "values": {"band_gap_eV": 5.27, "gap_type": "indirect", "valence_top_at": "near k = (0.2, 0.18, 0.25)", "conduction_bottom_at": "Γ", "least_direct_gap_eV": 5.32, "least_direct_gap_at": "Γ", "band_gap_with_spin_orbit_eV": 5.27, "least_direct_gap_with_spin_orbit_eV": 5.31}, "ground_state": {"method": "r²SCAN", "program": "our DFT code", "energy_above_hull_meV_per_atom": 0, "band_gap_eV": 4.14, "band_gap_with_spin_orbit_eV": 4.14, "magnetic_order_without_4f_moments": "none"}, "notes_on_the_results": {"notes": ["Spin–orbit coupling doesn't change the gap in VASP's r²SCAN on this structure, and so is taken not to change HSE06's. That is only an estimate. The least direct gap with it is estimated in the same way. The coupling can't be added in our DFT code, since our PAW files with 4f electrons in the core are only scalar-relativistic."]}, "run_times": {"this_property": ["Our DFT code, HSE06 single point with band energies (18 atoms, 32 k-points, bands at 1 k-point): 43 s on 16 vCPUs (Intel Xeon)."]}}